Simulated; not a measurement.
{"formula": "Sr2ZnAsP", "space_group": "P2_1/m", "property": "effective masses", "method": {"name": "r²SCAN+rVV10 without spin–orbit coupling or phonons, as the bare bands' conductivity masses, averaged over each edge's carriers at 300 K", "program": "The DFT code and BoltzTraP2 26.3.1", "known_error": "In our tests against HSE06 with spin–orbit coupling, r²SCAN's mean masses were 8% off for the electrons of 12 semiconductors and 13% off for the holes of nine, which were mostly too light."}, "notes": ["A carrier's mass is the harmonic mean over directions.", "The distance to the next band is the least at one k-point, among the states within 0.1 eV of the edge.", "Coordinates of k are in the reciprocal axes of the conventional cell."], "caution": "Some of these results are doubtful; see the notes after them.", "structure": {"cell": {"a": 7.399, "b": 4.218, "c": 9.173, "beta": 106.89}, "sites": [["Sr", "2e", 0.1834, 0.25, 0.4021], ["Sr", "2e", 0.2244, 0.25, 0.9583], ["Zn", "2e", 0.4978, 0.25, 0.7331], ["As", "2e", 0.6963, 0.25, 0.3055], ["P", "2e", 0.8152, 0.25, 0.8225]], "relaxed_in": "r²SCAN+rVV10", "starting_structure": "a calculated one from the Alexandria database"}, "values": {"electron_mass_mₑ": 0.66, "electron_masses_by_direction_mₑ": {"along b": 0.55, "at 4° from the normal to the bc plane": 0.57, "at 4° from c": 1.1}, "electron_density_of_states_mass_mₑ": 1.8, "effective_density_of_conduction_states_at_300_K_per_cm3": 6.3e+19, "conduction_bottom_at": "near k = (0.28, 0.48, −0.13)", "distance_to_the_next_conduction_band_eV": 0.0, "hole_mass_mₑ": 0.27, "hole_masses_by_direction_mₑ": {"along b": 0.11, "at 8° from c": 0.76, "at 8° from the normal to the bc plane": 1.6}, "hole_density_of_states_mass_mₑ": 0.47, "effective_density_of_valence_states_at_300_K_per_cm3": 8e+18, "valence_top_at": "Γ", "distance_to_the_next_valence_band_eV": 0.59}, "ground_state": {"method": "r²SCAN+rVV10", "program": "dft", "energy_above_hull_meV_per_atom": 64, "magnetic_order": "none"}, "notes_on_the_results": {"notes": ["HSE06 puts the conduction bottom at Γ, so the electrons' masses may differ from these.", "The remaining notes are on the crystal's structure and ground state.", "Another structure of this formula, one from OQMD in space group Cmc2_1, lies 64 meV per atom below the crystal.", "At its size, the gap in r²SCAN+rVV10 is typically 20 to 40% too narrow, by our tests, and can be under half the real one."]}, "run_times": {"this_property": ["r²SCAN+rVV10 single point with band energies, 6 runs (10 atoms, 96 k-points): from 10 s (bands at 63 k-points) to 21 s (bands at 320 k-points) on 16 vCPUs, summing to 84 s.", "r²SCAN+rVV10 single point with band energies (10 atoms, 96 k-points, bands at 1 k-point): 10 s on 4 vCPUs (AMD EPYC).", "BoltzTraP2, band interpolation and Boltzmann transport (10 atoms, 3 bands, 700 irreducible k-points): 26 s on 4 vCPUs (AMD EPYC).", "Together these used 25 vCPU-minutes."]}}